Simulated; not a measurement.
{"formula": "TaNb2In", "space_group": "Cmmm", "property": "plasma frequency and Fermi velocity", "method": {"name": "r²SCAN", "program": "The DFT code and BoltzTraP2 26.3.1", "known_error": "In our tests on 28 metals, its plasma frequencies missed the measured ones by 13% in the median and were mostly too high, most of all in the magnets Fe and FeSn, at 1.7 and 2.6 times the measured."}, "notes": ["BoltzTraP2 interpolated the bands from 1176 irreducible k-points. The sums over the Fermi surface are at 300 K, without spin–orbit coupling. The plasma frequency is Drude's, unscreened. All electrons are taken to have one mean free path λ, which isn't calculated. Correlations that make electrons heavier are left out."], "caution": "The crystal's structure or ground state is in some doubt; see the notes after the results.", "structure": {"cell": {"a": 3.494, "b": 4.596, "c": 9.397}, "sites": [["Ta", "2a", 0, 0, 0], ["Nb", "4l", 0, 0.5, 0.2431], ["In", "2d", 0, 0, 0.5]], "relaxed_in": "r²SCAN", "starting_structure": "a calculated one, made by putting other elements into a structure from the Materials Project or the Crystallography Open Database and relaxing it with the learned potential PET-OMat"}, "values": {"plasma_frequency_eV": 5.43, "rms_fermi_velocity_1e5_m_per_s": 5.1, "resistivity_times_mean_free_path_1e-16_ohm_m2": 9.12, "lowest_plasma_frequency_eV": 4.22, "highest_plasma_frequency_eV": 6.12, "resistivity_times_mean_free_path_along_best_axis_1e-16_ohm_m2": 6.91, "resistivity_times_mean_free_path_along_worst_axis_1e-16_ohm_m2": 15.8}, "ground_state": {"method": "r²SCAN", "program": "dft", "energy_above_hull_meV_per_atom": 52, "magnetic_order": "none"}, "notes_on_the_results": {"notes": ["The plasma frequency is 6.12 eV along a, 5.77 along b and 4.22 along c, with a root mean square of 5.43. On their own k-mesh, these sums have 0.82 states per eV and atom at the Fermi level.", "The resistivity times λ is 6.91 × 10⁻¹⁶ Ω m² along a, 8.28 along b and 15.8 along c, with a harmonic mean of 9.12.", "The remaining notes are on the crystal's structure and ground state.", "Another structure of this formula, one from Alexandria in space group P4/mmm, lies 48 meV per atom below the crystal."]}, "run_times": {"this_property": ["r²SCAN single point with band energies, 4 runs (4 atoms, 576 k-points): from 13 s (bands at 187 k-points) to 20 s (bands at 500 k-points) on 4 vCPUs (AMD EPYC), summing to 63 s.", "r²SCAN single point with band energies (4 atoms, 576 k-points, bands at 1,176 k-points): 11 s on 16 vCPUs (AMD EPYC).", "BoltzTraP2, band interpolation and Boltzmann transport, 3 runs (4 atoms): from 7 s (5 bands, 187 irreducible k-points) to 13 s (6 bands, 1,176 irreducible k-points) on 4 vCPUs (Intel Xeon), summing to 30 s.", "Together these used 9.1 vCPU-minutes."]}}